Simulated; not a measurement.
{"formula": "SiS2", "space_group": "P2_1/c", "property": "vacancy", "of": {"defect": "Si vacancy", "site": ["Si", "4e", 0.3653, 0.1295, 0.0009], "charge": 0}, "method": {"name": "r²SCAN supercell, relaxed in a fixed cell", "program": "dft", "known_error": "In 25 pure metals the vacancy's energy was 0.3 eV from the measured one on average and up to 1.1 eV off, and five vacancies other than O's in compounds with a gap were 0.2 to 1.1 eV too low; no alloy or metallic compound was checked, and of magnetic compounds only two oxides, whose O vacancies were 0.3 and 0.9 eV too high."}, "notes": ["It is in a supercell of 72 atoms that repeats every 10.5 Å.", "In the compound the chemical potential of Si is at most its element's, and wherever it is lower, the vacancy costs less by as much.", "Only the neutral defect was calculated, though in a crystal with a gap a charged one may cost less.", "An element's sites are numbered in the order in which the structure lists them.", "The remaining notes are on the crystal's structure and ground state.", "The gap in r²SCAN is typically 20 to 30% too narrow, by our tests."], "caution": "Some of these results are doubtful; see the notes after them.", "values": {"formation_energy_with_its_atom_put_in_its_element_eV": 4.1, "element_as": "Si (space group Fd-3m)", "change_of_net_moment_muB": 0.0}, "structure": {"cell": {"a": 7.39, "b": 7.52, "c": 15.081, "beta": 101.89}, "sites": [["Si", "4e", 0.0591, 0.1406, 0.3365], ["Si", "4e", 0.1966, 0.1294, 0.6645], ["Si", "4e", 0.3653, 0.1295, 0.0009], ["S", "4e", 0.0863, 0.611, 0.9036], ["S", "4e", 0.0894, 0.1276, 0.921], ["S", "4e", 0.2242, 0.6228, 0.2308], ["S", "4e", 0.2554, 0.1409, 0.2495], ["S", "4e", 0.4054, 0.1372, 0.5843], ["S", "4e", 0.4143, 0.6184, 0.5713]], "relaxed_in": "r²SCAN", "starting_structure": "a calculated one from the Materials Project"}, "ground_state": {"method": "r²SCAN", "program": "dft", "energy_above_hull_meV_per_atom": 18, "magnetic_order": "none"}, "notes_on_the_results": {"notes": ["Of the sites that DFT relaxed, the cheapest is Si3. With no atom moved, it would take 7.73 eV in a run without spin, and perhaps far less with spin.", "Relaxing moves the nearest atoms: 4 S by 0.25 to 0.35 Å inwards. That counts only the distance from the site, and the whole move is up to 0.83 Å. The distances that shorten by 0.4 Å or more, to under 3.6 Å, are 1 S–S from 3.50 to 2.09 Å, 1 S–S from 3.24 to 2.17 Å and 2 S–Si from 4.05 to 3.28 Å.", "The crystal's gap in r²SCAN is 3.18 eV, and the vacancy leaves 2.0 electrons in it, about 0.4 eV above the valence band, and 2.0 electrons in it, about 1.0 eV above the valence band.", "A learned potential (PET-OMat) gave DFT its first guesses, and found no other low minimum by pushing the atoms around this vacancy. From the undistorted crystal, DFT reached the same energy. 30 further starting structures for DFT had a new bond or two between the vacancy's anions, or one anion moved into the empty site. Those gave no clearly lower form. Also relaxed: Si1 from its first guess, 0.17 eV higher (its largest move is S's 0.83 Å, its shortest new contact is S–S at 2.10 Å and its highest filled level lies about 1.1 eV above the valence band); Si1 from a pushed guess, 0.33 eV higher (its largest move is S's 2.35 Å, its shortest new contact is S–S at 2.07 Å and its highest filled level lies about 0.7 eV above the valence band); Si1 from a starting structure with an anion in the empty site, 0.37 eV higher (its largest move is S's 2.30 Å, its shortest new contact is S–S at 2.06 Å and its highest filled level lies about 0.8 eV above the valence band); Si3 from a starting structure with bonded anions, 0.43 eV higher; Si3 from a starting structure with an anion in the empty site, 0.46 eV higher; Si2 from a pushed guess, 0.69 eV higher; Si2 from its first guess, 0.75 eV higher; Si3 from a starting structure with an anion in the empty site, 0.85 eV higher; Si1 from a starting structure with an anion in the empty site, 0.88 eV higher; Si2 from a starting structure with an anion in the empty site, 1.03 eV higher; Si1 from a starting structure with bonded anions, 1.04 eV higher; Si3 from a starting structure with bonded anions, 1.07 eV higher; and 6 more.", "The remaining notes are on the crystal's structure and ground state.", "The crystal lies 18 meV per atom above another structure of this formula, one built by analogy with a form of GeS₂, in space group P2_1/c too, whose strongest bonds, judged by their lengths, form layers.", "Another structure of this formula, a measured one (COD 1010272) in space group Ibam, whose strongest bonds, judged by their lengths, form chains, lies 16 meV per atom below the crystal."]}, "run_times": {"this_property": ["The learned potential PET-OMat, relaxations of a supercell with a vacancy (71 atoms, 3 defect positions): 3.0 min on 16 vCPUs (AMD EPYC).", "r²SCAN relaxation in a fixed cell, 39 runs (4 k-points): from 19 s (71 atoms, 5 steps) to 84 s (71 atoms, 26 steps) on 16 vCPUs (AMD EPYC), summing to 24 min.", "r²SCAN single point, 81 runs: from 10 s (36 atoms, 24 k-points) to 30 s (71 atoms, 12 k-points) on 16 vCPUs (AMD EPYC), summing to 31 min.", "r²SCAN single point (36 atoms, 8 k-points): 14 s on 4 vCPUs (AMD EPYC).", "Together these used 15 vCPU-hours.", "Its runs, timed or not, include those on the perfect crystal, but not any shared ones behind its element's energy."]}}